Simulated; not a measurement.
{"material": "C2/m Ni₃Sn₄(001) on Fm-3m Co₂MnGa(100)", "family": "joints between two conductors", "design": {"substrate": "Co2MnGa", "film": "Ni3Sn4", "fit": 1}, "method": "One abrupt interface between two stoichiometric slabs in vacuum, at 0 K, with the film strained to the substrate. Indices are on the axes of each space group's standard setting. Each crystal was relaxed beforehand in r²SCAN+rVV10 in VASP. The learned potential PET-MAD ranked its faces and endings, and with D3 chose the arrangement, and but for magnetic metals and some other magnets set the film's thinning and inner displacements and each slab's far face, which DFT holds as they are. r²SCAN+rVV10 in our DFT code (PAW, 480 eV, dipole correction) relaxed up to 6 Å on each side of the interface, and the same atoms of each slab alone, for up to three pairs of endings. The values are those of the pair with the highest work of separation less the cost of its two cuts, which is the potential's less what the bare slabs gain in DFT.", "check_against_measurements": {"summary": "The works were compared with published values for 30 pairs. The 6 pairs of solid elements, whose values rest on estimated surface energies, were 0.27 J/m² off (root mean square), but the 24 of a metal on a carbide, nitride or boride, mostly measured as liquid drops and then raised by 28% (the median by which the solid metals' calculated surface energies exceed their liquids' measured surface tensions), were 1.3 J/m² too high on average, and their differences hardly beat predicting none (1.15 against 1.26 J/m²). The work functions of 41 faces, nearly all of elements, were 0.31 eV off, and 0.11 eV too low on average. Works between other compounds, and the distance, are unchecked. About a fifth of the library was added after this comparison: most of its magnets, ordered alloys and semimetals, every crystal of over 24 atoms, and those with Pr, Nd or a noble gas.", "properties": {"work of separation": {"bar": "missed, with an error in a change of 1.18 J/m², against a bar of 0.45 and 1.44 for predicting no change", "least_change_taken_as_resolved": "1.45 J/m²"}, "contact potential": {"bar": "missed, with an error in a change of 0.41 eV, against a bar of 0.30 and 0.82 for predicting no change", "least_change_taken_as_resolved": "0.45 eV"}}}, "warnings": ["r²SCAN often makes a magnetic metal's moments too large, as it may Co₂MnGa's.", "Nothing tests how far the two crystals would react in time, or whether this interface could be grown. Other faces, endings or oxygen contents can give very different values."], "substrate": {"formula": "Co2MnGa", "space_group": "Fm-3m", "lattice_lengths_A": [5.66, 5.66, 5.66], "face": "(100)", "cells_in_the_ending": 1, "outer_planes_before_relaxing": "Co₂, MnGa at 1.4 Å, Co₂ at 2.8 Å", "on_the_relaxed_bare_face": "each element's outermost atom lies at a depth of 0.0 Å for Co, 1.5 Å for Ga and 1.6 Å for Mn", "bare_work_function_eV": 4.39}, "film": {"formula": "Ni3Sn4", "space_group": "C2/m", "lattice_lengths_A": [12.135, 4.041, 5.201], "face": "(001)", "cells_in_the_ending": 1, "outer_planes_before_relaxing": "NiSn, Sn at 0.7 Å, Ni at 1.7 Å, Sn at 2.6 Å", "on_the_relaxed_bare_face": "each element's outermost atom lies at a depth of 0.0 Å for Sn and 0.1 Å for Ni", "note": "The lattice lengths are the unstrained crystal's, and the bare levels the strained film's.", "bare_work_function_eV": 4.43}, "fit": "2 cells of Ni₃Sn₄(001) on 3 of Co₂MnGa(100), with [010] along [011], in 48.1 Å² and 102 atoms; the film is strained by −0.9% and −1.1% in the plane and +1.1% along its normal", "values": {"work_of_separation_J_per_m2": 3.87, "shortest_distance_across_A": 2.38, "contact_potential_eV": 0.04}, "standard_errors": {}, "definitions": {"work_of_separation_J_per_m2": "The energy to part the interface into two relaxed slabs, with the film still strained.", "shortest_distance_across_A": "The shortest distance between an atom of the substrate and one of the film.", "contact_potential_eV": "The film's work function less the substrate's, on the bare faces that join."}, "search": ["the learned potential PET-MAD, with D3's dispersion, relaxed 32 placings of 2 pairs of endings, and has a work of separation of 3.89 J/m² for this one", "Co₂MnGa ends, before relaxing and in one cell of its face, in Co₂, MnGa at 1.4 Å, Co₂ at 2.8 Å", "Ni₃Sn₄ ends, before relaxing and in one cell of its face, in NiSn, Sn at 0.7 Å, Ni at 1.7 Å, Sn at 2.6 Å", "the potential has no spin, and was given Ni in place of Co and Cr in place of Mn", "in the search, magnetic Co₂MnGa kept its bulk's structure throughout"], "other_endings": ["in the same DFT with Co₂MnGa ending in MnGa, Co₂ at 1.4 Å, MnGa at 2.8 Å, which ranks 1.60 J/m² behind: contact potential +0.60 eV and work of separation 2.34 J/m², with a bare work function of 3.83 eV for Co₂MnGa and Ni–Mn nearest across (its joined cell's furthest atom, of Sn, moved 0.18 Å)"], "bonding": "shortest distance across 2.38 Å (Ni–Co, the film's atom first); contacts within 1.17 times their covalent radii and 0.7 Å of both atoms' shortest: Ni–Co 16.6 per nm² at 2.38–2.55 Å, Sn–Co 33.3 per nm² at 2.49–3.03 Å, Ni–Mn 2.1 per nm² at 2.97 Å, Sn–Mn 2.1 per nm² at 3.04 Å", "magnetism": ["bulk Co₂MnGa is ferromagnetic, with 0.8 µB on Co and 3.0 µB on Mn and 4.4 µB for each formula unit, which came lowest from 10 collinear starts in VASP's r²SCAN before it was relaxed, by 36 meV for each magnetic atom; longer and non-collinear orders weren't tried, and the real crystal's may differ", "in our DFT code's spheres, which differ from VASP's, its magnetic atoms nearest the interface have 1.1 to 1.8 µB on Co, against 1.9 µB on Co at the bare face; inside the slab they have 2.9 µB on Mn and 0.9 µB on Co", "with spins started as in the bulk, the joined cell has 74.8 µB, and its parts 77.7"], "moments_of_the_structures_atoms_bohr_magnetons": [3.71, -0.08, 1.15, 1.15, 2.92, -0.08, 0.92, 0.91, 2.93, -0.08, 0.92, 0.92, 2.93, -0.07, 1.04, 0.91, 2.99, -0.07, 1.31, 1.12, 3.71, -0.08, 1.15, 1.15, 2.93, -0.08, 0.91, 0.9, 2.92, -0.08, 0.91, 0.91, 2.92, -0.07, 0.95, 1.01, 3.11, -0.07, 1.36, 1.17, 3.71, -0.08, 1.15, 1.15, 2.93, -0.08, 0.91, 0.91, 2.92, -0.08, 0.91, 0.91, 2.89, -0.07, 1.0, 1.0, 3.14, -0.08, 1.27, 1.83, -0.01, -0.0, -0.0, -0.01, 0.0, -0.0, -0.0, -0.01, -0.0, 0.0, 0.0, 0.0, -0.0, 0.0, -0.01, -0.0, -0.0, 0.02, -0.01, -0.02, 0.34, -0.0, -0.0, -0.0, -0.01, -0.0, 0.0, -0.0, -0.0, 0.0, -0.0, 0.01, 0.0, -0.0, -0.0, 0.02, 0.0, 0.0, 0.02, -0.02, -0.02, 0.27], "structure": {"cell_A": [[4.002, 0.0, 0.0], [0.0, 12.006, 0.0], [0.0, 0.0, 40.96]], "symbols": "Mn Ga Co Co Mn Ga Co Co Mn Ga Co Co Mn Ga Co Co Mn Ga Co Co Mn Ga Co Co Mn Ga Co Co Mn Ga Co Co Mn Ga Co Co Mn Ga Co Co Mn Ga Co Co Mn Ga Co Co Mn Ga Co Co Mn Ga Co Co Mn Ga Co Co Ni Sn Sn Ni Sn Sn Ni Ni Sn Sn Ni Sn Sn Ni Ni Sn Sn Ni Sn Sn Ni Ni Sn Sn Ni Sn Sn Ni Ni Sn Sn Ni Sn Sn Ni Ni Sn Sn Ni Sn Sn Ni", "substrate_atoms": 60, "positions_from_the_learned_potential_A": [[2.0, 2.0, 6.72], [0.0, 0.0, 6.72], [4.0, 2.0, 8.14], [2.0, -0.0, 8.14], [0.0, 0.0, 9.55], [2.0, 2.0, 9.55], [2.0, -0.0, 10.97], [-0.0, 2.0, 10.97], [2.0, 2.0, 12.38], [0.0, 0.0, 12.38], [-0.0, 2.0, 13.8], [2.0, -0.0, 13.8], [0.0, 0.0, 15.21], [2.0, 2.0, 15.21], [2.0, -0.0, 16.63], [-0.0, 2.0, 16.63], [2.0, 2.0, 18.04], [0.0, 0.0, 18.04], [-0.0, 2.0, 19.46], [2.0, -0.0, 19.46], [2.0, 6.0, 6.72], [-0.0, 4.0, 6.72], [4.0, 6.0, 8.14], [2.0, 4.0, 8.14], [-0.0, 4.0, 9.55], [2.0, 6.0, 9.55], [2.0, 4.0, 10.97], [-0.0, 6.0, 10.97], [2.0, 6.0, 12.38], [-0.0, 4.0, 12.38], [-0.0, 6.0, 13.8], [2.0, 4.0, 13.8], [-0.0, 4.0, 15.21], [2.0, 6.0, 15.21], [2.0, 4.0, 16.63], [-0.0, 6.0, 16.63], [2.0, 6.0, 18.04], [-0.0, 4.0, 18.04], [-0.0, 6.0, 19.46], [2.0, 4.0, 19.46], [2.0, 10.01, 6.72], [-0.0, 8.0, 6.72], [4.0, 10.01, 8.14], [2.0, 8.0, 8.14], [-0.0, 8.0, 9.55], [2.0, 10.01, 9.55], [2.0, 8.0, 10.97], [-0.0, 10.01, 10.97], [2.0, 10.01, 12.38], [-0.0, 8.0, 12.38], [-0.0, 10.01, 13.8], [2.0, 8.0, 13.8], [-0.0, 8.0, 15.21], [2.0, 10.01, 15.21], [2.0, 8.0, 16.63], [-0.0, 10.01, 16.63], [2.0, 10.01, 18.04], [-0.0, 8.0, 18.04], [-0.0, 10.01, 19.46], [2.0, 8.0, 19.46], [4.0, 5.6, 34.12], [2.0, 3.99, 34.24], [4.0, 1.18, 33.75], [4.0, 3.46, 32.68], [0.0, 5.81, 31.66], [2.0, 3.03, 31.13], [0.0, 1.35, 30.97], [2.0, 0.99, 29.32], [2.0, 5.27, 29.2], [0.0, 2.5, 28.56], [0.0, 4.8, 27.61], [2.0, 1.1, 26.66], [2.0, 4.34, 26.02], [0.0, 2.61, 25.91], [2.0, 2.28, 24.22], [0.0, 0.6, 24.19], [0.0, 3.79, 23.51], [0.0, 6.15, 22.61], [2.0, 2.36, 21.4], [2.0, 5.86, 21.1], [0.0, 4.02, 20.99], [2.0, 11.6, 34.12], [4.0, 10.0, 34.24], [2.0, 7.18, 33.75], [2.0, 9.46, 32.68], [2.0, 11.81, 31.66], [0.0, 9.03, 31.13], [2.0, 7.35, 30.97], [0.0, 6.99, 29.32], [0.0, 11.27, 29.2], [2.0, 8.51, 28.56], [2.0, 10.8, 27.61], [0.0, 7.1, 26.66], [0.0, 10.34, 26.02], [2.0, 8.62, 25.91], [0.0, 8.28, 24.25], [2.0, 6.59, 24.17], [2.0, 9.79, 23.53], [2.0, 0.15, 22.65], [0.0, 8.41, 21.47], [0.0, 11.8, 21.17], [2.0, 10.03, 20.97]], "relaxed_positions_A": [[2.0, 2.0, 6.72], [0.0, 0.0, 6.72], [4.0, 2.0, 8.14], [2.0, 0.0, 8.14], [0.0, 0.0, 9.55], [2.0, 2.0, 9.55], [2.0, 0.0, 10.97], [0.0, 2.0, 10.97], [2.0, 2.0, 12.38], [0.0, 0.0, 12.38], [0.0, 2.0, 13.8], [2.0, 0.0, 13.8], [0.0, 0.0, 15.21], [2.0, 2.0, 15.22], [2.0, 0.0, 16.63], [0.0, 2.0, 16.65], [2.0, 1.97, 18.06], [0.0, -0.01, 18.05], [0.0, 2.05, 19.54], [2.0, 0.05, 19.57], [2.0, 6.0, 6.72], [0.0, 4.0, 6.72], [4.0, 6.0, 8.14], [2.0, 4.0, 8.14], [0.0, 4.0, 9.55], [2.0, 6.0, 9.55], [2.0, 4.0, 10.97], [0.0, 6.0, 10.97], [2.0, 6.0, 12.38], [0.0, 4.0, 12.38], [0.0, 6.0, 13.8], [2.0, 4.0, 13.8], [0.0, 4.0, 15.22], [2.0, 6.0, 15.21], [2.0, 4.0, 16.65], [0.0, 6.0, 16.62], [2.0, 6.02, 18.06], [0.0, 4.02, 18.05], [0.0, 6.08, 19.55], [2.0, 3.95, 19.4], [2.0, 10.01, 6.72], [0.0, 8.0, 6.72], [4.0, 10.01, 8.14], [2.0, 8.0, 8.14], [0.0, 8.0, 9.55], [2.0, 10.01, 9.55], [2.0, 8.0, 10.97], [0.0, 10.01, 10.97], [2.0, 10.01, 12.38], [0.0, 8.0, 12.38], [0.0, 10.01, 13.8], [2.0, 8.0, 13.8], [0.0, 8.01, 15.2], [2.0, 10.01, 15.21], [2.0, 8.01, 16.62], [0.0, 10.01, 16.63], [2.0, 10.04, 18.04], [0.0, 7.97, 17.97], [0.0, 9.85, 19.44], [2.0, 8.08, 19.58], [4.0, 5.52, 34.14], [2.0, 3.92, 34.26], [4.0, 1.1, 33.78], [4.0, 3.38, 32.7], [-0.0, 5.73, 31.69], [2.0, 2.95, 31.15], [-0.0, 1.27, 30.99], [2.0, 0.91, 29.34], [2.0, 5.19, 29.23], [-0.0, 2.43, 28.59], [0.0, 4.73, 27.64], [2.0, 1.02, 26.69], [2.0, 4.26, 26.05], [-0.0, 2.54, 25.93], [2.0, 2.17, 24.23], [-0.0, 0.5, 24.2], [-0.0, 3.68, 23.52], [0.0, 6.05, 22.63], [2.0, 2.28, 21.34], [2.0, 5.78, 21.1], [0.0, 3.99, 20.98], [2.0, 11.53, 34.14], [4.0, 9.92, 34.26], [2.0, 7.11, 33.78], [2.0, 9.39, 32.7], [2.0, 11.74, 31.69], [-0.0, 8.96, 31.15], [2.0, 7.28, 30.99], [-0.0, 6.92, 29.34], [0.0, 11.2, 29.23], [2.0, 8.43, 28.59], [2.0, 10.73, 27.64], [0.0, 7.03, 26.69], [0.0, 10.27, 26.05], [2.0, 8.54, 25.93], [-0.0, 8.18, 24.25], [2.0, 6.5, 24.19], [2.0, 9.72, 23.57], [2.0, 0.08, 22.63], [0.0, 8.34, 21.56], [-0.0, 11.74, 21.12], [2.0, 9.98, 21.02]], "largest_force_eV_per_A": 0.05}, "run_times": ["structure search with the learned potential PET-MAD and D3 (102 atoms): 179 s on 16 vCPUs (AMD EPYC).", "r²SCAN+rVV10 relaxation of a slab in our DFT code, 5 runs (42 to 102 atoms): 41 to 3,499 s each on 16 vCPUs (AMD EPYC).", "r²SCAN+rVV10 single point of a slab in our DFT code, 2 runs (102 atoms): 592 to 2,179 s each on 60 vCPUs (Intel Xeon).", "r²SCAN+rVV10 single point of a slab in our DFT code, 3 runs (42 to 60 atoms): 86 to 304 s each on 16 vCPUs (AMD EPYC)."]}